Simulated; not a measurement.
{"formula": "TaVPdAu", "space_group": "P4mm", "property": "altermagnetism and spin splitting", "method": {"name": "r²SCAN", "program": "dft", "known_error": "Its classing of a given order agreed with a second analysis for all 137 antiferromagnets in our tests, so it is as sure as the calculated order and structure."}, "notes": ["The values leave out spin–orbit coupling.", "The remaining notes are on the crystal's structure and ground state.", "r²SCAN can give a metal moments that are too large, or that the real one lacks, and can choose the wrong order."], "caution": "The crystal's structure or ground state is in some doubt; see the notes after the results.", "values": {"is_altermagnet": false, "largest_spin_moment_within_a_sphere_μB": 1.56}, "structure": {"cell": {"a": 3.277, "c": 5.987}, "sites": [["Ta", "1a", 0, 0, 0], ["V", "1b", 0.5, 0.5, 0.2587], ["Pd", "1b", 0.5, 0.5, 0.7642], ["Au", "1a", 0, 0, 0.4959]], "relaxed_in": "r²SCAN", "starting_structure": "a calculated one from the Alexandria database"}, "ground_state": {"method": "r²SCAN", "program": "dft", "energy_above_hull_meV_per_atom": 28, "magnetic_order": "antiferromagnetic"}, "notes_on_the_results": {"notes": ["In the calculated order, spins are opposed in 1/4 of the V–V pairs at 3.28 Å and in half at 4.63 Å. The real crystal's pattern can be another.", "It isn't an altermagnet, since a translation takes one spin's atoms to the other's, which makes the two spins' bands the same at every k-point. None of the orders that were searched is one.", "The remaining notes are on the crystal's structure and ground state.", "A non-collinear magnetic order, of which none was calculated, is likely to be lower.", "In its magnetic order, a distortion strains the crystal by up to 1.1% and shifts atoms by up to 0.02 Å, which is averaged out in the structure that is given."]}}